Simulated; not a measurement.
{"series": "Core levels after adsorption of the radicals CH3, NH2, OH and F on TiN(111), with a full layer of NH in the places of the next N", "what_changes": "the element", "about": "These values are gathered from the members' own records, and the series may have further members that aren't given here. A pair of members is compared in the methods that have both. The methods disagree on it if two put it in opposite orders, each by more than any stated margin, and it's otherwise too close to tell if one is within that margin. Signs are counted likewise. A percentage is null where the mean size is within the margin. Agreement between methods doesn't show that they're right.", "quantities": [{"quantity": "shift from the substrate's own line, of a surface atom that the species has changed, in eV", "methods_and_checks": ["Plane-wave PAW DFT in VASP 6.6.1, as the difference of total energies with and without a core hole, corrected on a surface for the hole's periodic images. Each functional takes the same structure, which r²SCAN+rVV10 in our DFT code relaxed, mostly from a learned potential's proposal. Each element's binding energies are tied to one measured line, so the functionals' agreement on their size shows little, and it's their changes between members that test them. The runs have a frozen core, and on our test molecules r²SCAN's 2p shifts of Al, Si, P and S were on average 6 to 7% larger than all-electron PySCF's, by up to 0.6 eV, and some metals' were off by as large a share or more. A small shift whose initial- and final-state parts nearly cancel can be off by a larger one. A member with unlike atoms of an element gives the sort that its note names. Unless the quantity names an element, that atom can be of another element from one member to the next, as the one that binds comes first. Outside metals each face has its own zero, its vacuum level, so a change of binding energy between faces includes that of their potentials, and spectra wouldn't show it as it stands. Members can differ in their site and coverage, and their own records have the known errors."], "members": [{"member": "NH2", "note": "2p3/2 of surface Ti bonded to 3 N, and to N of the species; its sort is unchecked against measurements", "r²SCAN": 0.86, "RPBE": 0.71, "PBEsol": 0.65}, {"member": "OH", "note": "2p3/2 of surface Ti bonded to 3 N, and to O of the species; its sort is unchecked against measurements", "r²SCAN": 1.08, "RPBE": 0.92, "PBEsol": 0.86}, {"member": "F", "note": "2p3/2 of surface Ti bonded to 3 N, and to F of the species; its sort is unchecked against measurements", "r²SCAN": 1.14, "RPBE": 0.98, "PBEsol": 0.93}], "agreement": {"margin": 0.1, "all methods": {"on_each_member's_sign": {"agree": 3, "disagree": 0}, "on_each_pair's_order": {"agree": 2, "disagree": 0, "too_close_to_tell": 1}}, "RPBE against r²SCAN": {"on_each_member's_sign": {"agree": 3, "disagree": 0}, "on_each_pair's_order": {"agree": 2, "disagree": 0, "too_close_to_tell": 1}, "mean_difference": -0.157, "mean_absolute_difference_as_percent_of_the_mean_size": 15.3, "mean_absolute_difference_in_changes_between_members_as_percent_of_their_mean_size": 3.6}, "PBEsol against r²SCAN": {"on_each_member's_sign": {"agree": 3, "disagree": 0}, "on_each_pair's_order": {"agree": 2, "disagree": 0, "too_close_to_tell": 1}, "mean_difference": -0.213, "mean_absolute_difference_as_percent_of_the_mean_size": 20.8, "mean_absolute_difference_in_changes_between_members_as_percent_of_their_mean_size": 3.6}}}]}